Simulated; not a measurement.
{"formula": "AcInTeO6", "space_group": "P-31c", "property": "orbital make-up of the electronic states", "method": {"name": "r²SCAN, with Löwdin's projections of the states", "program": "our DFT code", "known_error": "In our tests on 61 crystals, our DFT code and VASP agreed within 0.05 eV on a centre and 1 point on a share nine times in ten, but another choice of orbitals often changes a share by 10 to 60% of itself, and typically moves a centre by 0.1 eV, or by 0.3 for an early metal's d and 0.7 for a metal's p."}, "notes": ["Our DFT code projects the states on free atoms' orbitals, made orthogonal by Löwdin's method, and our own script averages over energy, so counts and shares are approximate.", "A shell's centre is the mean energy of the middle 80% of its filled states, over all its element's atoms, and its marks are the means around their 10% and 90% points. Its count includes its share of the bonds, so a formally empty shell has one too.", "What a shell has below the lowest energy that is counted, as in the 2s bands of N, O and F, is left out, so its count can be short.", "Energies are from the valence-band top, and states are counted down to −12 eV, or −17 for In 5s and Te 5s. A shell may have gaps between its marks, so its centre is a mean and needn't be a level. Weight in a distant band can pull a mark far out, and the centre too.", "The shares of the highest filled and the lowest empty state are means over any states that are degenerate with them. Those within 0.3 eV can differ, since a flatter band nearby can outweigh that state.", "The d shell of Ac is wide enough to take in part of the neighbours' states, so its weight in the filled states can be too high.", "The f shell of Ac is empty in the free atom, so its count is mixed in from other states, and its weight in the filled states depends much on the projection.", "These states are calculated without spin–orbit coupling, which would split In 5p and Te 5p.", "The remaining notes are on the crystal's structure and ground state.", "The gap in r²SCAN is typically 20 to 30% too narrow, by our tests."], "caution": "Some of these results are doubtful; see the notes after them.", "structure": {"cell": {"a": 5.437, "c": 10.62}, "sites": [["In", "2c", "1/3", "2/3", 0.25], ["Ac", "2b", 0, 0, 0], ["Te", "2d", "2/3", "1/3", 0.25], ["O", "12i", 0.0318, 0.3865, 0.6455]], "relaxed_in": "r²SCAN", "starting_structure": "a calculated one from the Alexandria database"}, "values": {"filled_shells": {"In 5s": {"electrons_per_atom": 0.5, "centre_eV": -4.56, "lower_mark_eV": -6.2, "upper_mark_eV": -3.8}, "In 5p": {"electrons_per_atom": 0.7, "centre_eV": -2.88, "lower_mark_eV": -4.9, "upper_mark_eV": -1.4}, "Ac 6d": {"electrons_per_atom": 0.9, "centre_eV": -2.52, "lower_mark_eV": -5.1, "upper_mark_eV": -0.8}, "Ac 5f": {"electrons_per_atom": 0.4, "centre_eV": -1.96, "lower_mark_eV": -5.0, "upper_mark_eV": -0.4}, "Te 5s": {"electrons_per_atom": 0.7, "centre_eV": -8.65, "lower_mark_eV": -10.5, "upper_mark_eV": -8.4}, "Te 5p": {"electrons_per_atom": 1.3, "centre_eV": -4.71, "lower_mark_eV": -5.2, "upper_mark_eV": -4.0}, "O 2p": {"electrons_per_atom": 4.9, "centre_eV": -1.92, "lower_mark_eV": -4.9, "upper_mark_eV": -0.3}}, "shares_within_0.3_eV_of_the_valence_band_top_percent": {"O 2p": 94, "Ac 5f": 1, "Ac 6d": 1, "the rest": 3}, "shares_within_0.3_eV_of_the_conduction_band_bottom_percent": {"O 2p": 24, "Te 5s": 15, "In 5s": 13, "Ac 6d": 1, "the rest": 47}, "shares_of_the_highest_filled_state_percent": {"O 2p": 95, "Ac 6d": 1, "Ac 5f": 1, "the rest": 4}, "shares_of_the_lowest_empty_state_percent": {"O 2p": 20, "Te 5s": 14, "In 5s": 13, "Ac 6d": 1, "the rest": 52}}, "ground_state": {"method": "r²SCAN", "program": "our DFT code", "energy_above_hull_meV_per_atom": 0, "magnetic_order": "none"}, "notes_on_the_results": {"notes": ["The rest of the states lies in shells that aren't named, such as most elements' outer s, or in no orbital, as between the atoms. At the conduction-band bottom it is so large that the named shells are a poor description. Most metals' empty p shells aren't projected on, so their neighbours' counts and shares take in part of that weight."]}, "run_times": {"this_property": ["Our DFT code, r²SCAN single point with density of states (18 atoms, 108 k-points, 864-point k-mesh for the density of states): 33 s on 16 vCPUs (Intel Xeon)."]}}